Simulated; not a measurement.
{"subject": "Segregation of As in place of Si to the coincidence interface of tetragonal MoSi2(110) with Ru(0001)", "series": ["Guests in place of Si at the coincidence interface of tetragonal MoSi2(110) with Ru(0001), in which the guest changes", "As in place of Si at the interfaces of MoSi2 (C11b), in which the other material or the faces that meet changes"], "method": "Plane-wave PAW r²SCAN, at a cutoff of 450 eV, with no spin–orbit coupling, zero-point energy or entropy. The periodic cell has 202 sites and one guest for every 1.24 nm² of the interface, 11.9 Å from its images. Its size is fixed, and its second interface, whose atoms are held, is 13.5 Å away across the MoSi2. The learned potential PET-MAD proposed forms at the interface from 116 starts. r²SCAN relaxed 10 of those forms, mostly the likeliest to be lowest. The perfect crystal, in a cell of 81 sites, was searched likewise. Throughout, the perfect crystal included, the guest replaces one Si atom. It may prefer another sort of site, which isn't compared here. A guest beside a vacancy wasn't tried, and a large one may lie lower there. Nor was it tried on the sites of the Ru or inside that, where it may lie lower. Relaxations ran to 0.015 eV/Å, looser than the program's default, on 4 k-points with a Gaussian smearing of 0.25 eV. Each energy is a single point on 21 k-points, at a smearing of 0.15 eV, with a search for lower electronic states, extrapolated to no smearing. In those the program solves a few k-points and interpolates to the rest, which isn't its default, and the search's trials take a coarser mesh. The other cells' meshes are about as dense. The other methods are such single points on r²SCAN's lowest structures, scaled to their own volume of MoSi2: PBEsol (360 eV, lengths × 0.9978) and RPBE (360 eV, lengths × 1.0101). Neighbours are an element's atoms up to 1.25 times as far as its nearest. A segregation energy is a form's energy less that of the guest's lowest form in the perfect crystal, so a negative one means that the interface binds it. The perfect crystal's lowest form was also relaxed in r²SCAN in a cell of 432 sites. That changes its lowest energy by -0.05 eV in r²SCAN, -0.05 eV in PBEsol and -0.05 eV in RPBE, and the segregation energies count from there. Whether the guest would dissolve or precipitate isn't tested.", "known_errors": "In our tests on 6 cases at interfaces, twice the area moved the lowest segregation energy by 0.04 eV on average (8% of the mean size, and at most 0.11 eV), and the change in the work of separation by 0.07 eV on average (8% of the mean size, and at most 0.18 eV). Harder searches on other potentials found a form over 0.05 eV lower, in the bulk or at the interface, in none of 20 random cases, and on the faces in 4 of 20. None of those tests had a compound wire or SiO2. In MoSi2 and WSi2 a defect's energy can converge slowly with the cell's size. So a weak binding's sign may differ at a lower coverage. ", "lab_check": "Too few measurements could be compared to pass or fail our segregation energies at interfaces. Against the only one, a loosely measured enthalpy at Al's interface with Al₂O₃, r²SCAN bound the guest too weakly, by 57% of the measured size.", "clean_interface": {"method": "r²SCAN", "surface_cells_of_wire_and_partner": [7, 19], "angle_between_their_shortest_lattice_vectors_deg": 4.2, "wire_strain_percent": 0, "partner_principal_strains_percent": [1.6, 1.3], "wire_thickness_A": 13.5, "partner_thickness_A": 8.6, "wire_atoms_in_a_full_layer": 21, "wire_atoms_added_at_the_interface": 0, "wires_outer_layers": [{"atoms": 21, "spacing_from_the_partners_first_layer_A": 2.22}], "pairs_across_the_interface": {"Mo-Ru": {"shortest_A": 2.49, "within_3.6_A": {"pairs_per_nm2": 21.8, "mean_A": 2.98}}, "Si-Ru": {"shortest_A": 2.32, "within_3.08_A": {"pairs_per_nm2": 26.6, "mean_A": 2.64}}}, "work_of_separation_J_m2": 4.24, "work_of_parting_one_layer_within_the_wire_J_m2": 3.73, "found_by": "learned potentials' searches over translations and the number of the wire's formula units, with the lowest forms relaxed in r²SCAN. The orientation and termination were chosen, and the interface was kept sharp."}, "in_the_perfect_crystal": [{"form": "in place of Si", "r²SCAN": {"site_without_the_guest": {"neighbours": "9 Si at a mean 2.88 Å and 5 Mo at a mean 2.60 Å", "Voronoi_volume_A3": 13.4}, "guest_to_neighbours_A": {"Mo": [2.6, 2.6, 2.6, 2.6, 2.63], "Si": [2.64, 2.69, 2.69, 2.69, 2.69, 3.22, 3.22, 3.22, 3.22]}, "guest_Voronoi_volume_A3": 13.8, "largest_move_of_the_host_A": 0.06, "guest_Bader_charge_e": -0.54}}], "at_the_interface": [{"form": "in place of Si, 1.3 Å from the plane", "such_places_per_nm2": 0.81, "r²SCAN": {"site_without_the_guest": {"neighbours": "1 Ru at a mean 2.40 Å, 6 Si at a mean 2.76 Å and 4 Mo at a mean 2.57 Å", "Voronoi_volume_A3": 13.2}, "guest_to_neighbours_A": {"Ru": [2.43], "Mo": [2.55, 2.59, 2.6, 2.62], "Si": [2.6, 2.69, 2.7, 2.73, 3.14, 3.15]}, "guest_Voronoi_volume_A3": 14.0, "largest_move_of_the_host_A": 0.1, "guest_Bader_charge_e": -0.51, "segregation_energy_eV": -0.43}}, {"form": "in place of Si, 1.2 Å from the plane", "such_places_per_nm2": 0.81, "r²SCAN": {"site_without_the_guest": {"neighbours": "1 Ru at a mean 2.36 Å, 6 Si at a mean 2.78 Å and 4 Mo at a mean 2.60 Å", "Voronoi_volume_A3": 13.4}, "guest_to_neighbours_A": {"Ru": [2.4], "Mo": [2.58, 2.59, 2.59, 2.67], "Si": [2.63, 2.66, 2.72, 2.74, 3.15, 3.19]}, "guest_Voronoi_volume_A3": 14.0, "largest_move_of_the_host_A": 0.11, "guest_Bader_charge_e": -0.45, "segregation_energy_eV": -0.37}}, {"form": "in place of Si, 3.4 Å from the plane", "such_places_per_nm2": 0.81, "r²SCAN": {"site_without_the_guest": {"neighbours": "5 Mo at a mean 2.60 Å and 9 Si at a mean 2.86 Å", "Voronoi_volume_A3": 13.4}, "guest_to_neighbours_A": {"Mo": [2.53, 2.61, 2.62, 2.63, 2.63], "Si": [2.65, 2.67, 2.68, 2.68, 2.87, 3.07, 3.09, 3.21, 3.22]}, "guest_Voronoi_volume_A3": 13.8, "largest_move_of_the_host_A": 0.11, "guest_Bader_charge_e": -0.52, "segregation_energy_eV": -0.34}}, {"form": "in place of Si, 3.4 Å from the plane", "such_places_per_nm2": 0.81, "r²SCAN": {"site_without_the_guest": {"neighbours": "5 Mo at a mean 2.60 Å and 8 Si at a mean 2.85 Å", "Voronoi_volume_A3": 13.5}, "guest_to_neighbours_A": {"Mo": [2.57, 2.59, 2.59, 2.62, 2.63], "Si": [2.65, 2.68, 2.68, 2.72, 2.77, 3.2, 3.23, 3.24, 3.25]}, "guest_Voronoi_volume_A3": 13.9, "largest_move_of_the_host_A": 0.1, "guest_Bader_charge_e": -0.55, "segregation_energy_eV": -0.34}}, {"form": "in place of Si, 3.4 Å from the plane", "such_places_per_nm2": 0.81, "r²SCAN": {"site_without_the_guest": {"neighbours": "5 Mo at a mean 2.60 Å and 9 Si at a mean 2.89 Å", "Voronoi_volume_A3": 13.5}, "guest_to_neighbours_A": {"Mo": [2.56, 2.59, 2.61, 2.62, 2.62], "Si": [2.65, 2.68, 2.69, 2.7, 2.79, 3.14, 3.23, 3.23, 3.26]}, "guest_Voronoi_volume_A3": 13.9, "largest_move_of_the_host_A": 0.1, "guest_Bader_charge_e": -0.54, "segregation_energy_eV": -0.33}}, {"form": "in place of Si, 3.4 Å from the plane", "such_places_per_nm2": 0.81, "r²SCAN": {"site_without_the_guest": {"neighbours": "5 Mo at a mean 2.60 Å and 7 Si at a mean 2.79 Å", "Voronoi_volume_A3": 13.4}, "guest_to_neighbours_A": {"Mo": [2.56, 2.6, 2.61, 2.62, 2.63], "Si": [2.64, 2.67, 2.68, 2.71, 2.73, 3.23, 3.24, 3.26, 3.29]}, "guest_Voronoi_volume_A3": 13.9, "largest_move_of_the_host_A": 0.11, "guest_Bader_charge_e": -0.56, "segregation_energy_eV": -0.31}}, {"form": "in place of Si, 1.0 Å from the plane (the roomiest site)", "such_places_per_nm2": 0.81, "r²SCAN": {"site_without_the_guest": {"neighbours": "3 Ru at a mean 2.71 Å, 4 Si at a mean 2.63 Å and 4 Mo at a mean 2.66 Å", "Voronoi_volume_A3": 13.6}, "guest_to_neighbours_A": {"Ru": [2.44, 2.82, 3.02], "Mo": [2.59, 2.63, 2.67, 2.73], "Si": [2.6, 2.67, 2.73, 2.78, 3.23]}, "guest_Voronoi_volume_A3": 14.1, "largest_move_of_the_host_A": 0.11, "guest_Bader_charge_e": -0.41, "segregation_energy_eV": -0.18}}, {"form": "in place of Si, 1.0 Å from the plane (the tightest site)", "such_places_per_nm2": 0.81, "r²SCAN": {"site_without_the_guest": {"neighbours": "3 Ru at a mean 2.55 Å, 4 Mo at a mean 2.61 Å and 6 Si at a mean 2.88 Å", "Voronoi_volume_A3": 13.1}, "guest_to_neighbours_A": {"Mo": [2.57, 2.57, 2.59, 2.69], "Ru": [2.57, 2.59, 2.63], "Si": [2.71, 2.74, 2.76, 2.79, 3.25, 3.28]}, "guest_Voronoi_volume_A3": 13.5, "largest_move_of_the_host_A": 0.08, "guest_Bader_charge_e": -0.41, "segregation_energy_eV": 0.04}}], "lowest_form": {"segregation_energy_eV": {"r²SCAN": -0.43, "PBEsol": -0.39, "RPBE": -0.38}, "agreement": "The methods agree on the sign. In r²SCAN, PBEsol and RPBE the interface binds the guest. They span 0.05 eV, or 12% of the largest."}, "cohesion": {"method": "The cell is parted between its two materials by 13 Å of vacuum, with a dipole correction, and relaxed. The change in the work of separation is the guest's energy on the faces less that in its lowest form at the interface (Rice and Wang's measure), so a positive one strengthens it and a negative one embrittles it. This is ideal brittle parting, with no plasticity, and it matters only as far as the guest gathers there. r²SCAN relaxed 4 of the potential's forms on the faces. The two materials stay joined at the cell's second interface.", "lab_check": "This sort missed its lab check, of the sign of a guest's effect on adhesion. With the guest in the lowest form that counted on either face, r²SCAN (in some cases r²SCAN+rVV10) had the right sign in 12 of 13 cases where it lowers a measured adhesion, and in 6 of 11 where it raises one (3 of 11 before we found values on oxides' faces unsound, and stopped counting them). With the guest kept on the wire's face those were 9 of 13 and 9 of 11. Most of the measurements are loose, and a bare face can be far more reactive than a real one.", "with_the_guest_on_the_face_of_the_wire": {"form": "in place of Si, 0.4 Å beyond the outermost plane of the face of MoSi2", "r²SCAN": {"site_without_the_guest": {"neighbours": "4 Si at a mean 2.61 Å and 4 Mo at a mean 2.61 Å"}, "guest_off_that_site_A": 0.45, "guest_to_neighbours_A": {"Si": [2.59, 2.79, 2.79, 3.02], "Mo": [2.64, 2.65, 2.79, 2.9]}, "largest_move_of_the_host_A": 0.1, "guest_Bader_charge_e": -0.52, "change_in_work_function_eV": 0.07, "segregation_energy_eV": -0.87}, "change_in_work_of_separation_eV_per_guest": {"PBEsol": -0.42, "RPBE": -0.57}, "at_this_coverage": {"r²SCAN": {"J_m2": -0.06, "percent_of_the_clean_work": -1.3}}}, "with_the_guest_on_the_face_of_the_other_material": {"form": "1.7 Å beyond the outermost plane of the face of Ru, with one Si site left empty on the other face", "r²SCAN": {"site_without_the_guest": {"neighbours": "4 Si at a mean 2.61 Å and 4 Mo at a mean 2.61 Å"}, "guest_to_neighbours_A": {"Ru": [2.42, 2.42, 2.42]}, "largest_move_of_the_host_A": 0.16, "guest_Bader_charge_e": -0.12, "change_in_work_function_eV": 0.05, "segregation_energy_eV": -1.96}, "change_in_work_of_separation_eV_per_guest": {"r²SCAN": -1.53, "PBEsol": -1.04, "RPBE": -1.42}, "at_this_coverage": {"r²SCAN": {"J_m2": -0.2, "percent_of_the_clean_work": -4.7}}, "agreement": "The methods agree on the sign. In r²SCAN, PBEsol and RPBE it lowers the work of separation of the interface. They span 0.49 eV, or 32% of the largest."}, "notes_on_the_results": {"doubts": ["The clean MoSi2 parts more easily within itself, so this isn't where the joint would break, and its own atoms may also gain by staying on the other face."]}}, "structure": {"about": "The lowest form at the interface, relaxed in r²SCAN, in Å, from the guest outwards. The interface is normal to z.", "cell": [[11.283, 3.918, 0.0], [2.226, 11.755, 0.0], [-0.141, 0.486, 22.089]], "atoms": "As 0.00 0.00 0.00; Ru -0.10 -0.04 2.43; Mo -1.16 -0.67 -2.16; Mo 2.23 1.32 0.02; Mo -0.02 -2.60 0.05; Si 1.14 0.66 -2.24; Mo -2.28 1.29 0.04; Si 0.00 2.68 0.22; Si 2.30 -1.40 0.20; Si -2.38 -1.32 0.21; Si 1.11 -1.99 -2.16; Si -1.16 1.96 -2.17; Ru 2.66 -0.28 2.33; Ru 1.45 2.27 2.36; Ru -1.24 2.45 2.35; Ru 1.16 -2.52 2.38; Ru -1.65 -2.28 2.34; Ru -2.82 0.16 2.39; Mo 3.37 -0.68 -2.17; Mo 1.08 3.25 -2.18; Si -1.14 -3.27 -2.16; Si -3.42 0.64 -2.16; Si 4.39 0.06 0.11; Si -2.27 3.80 0.12; Si -0.05 -0.02 -4.44; Si 3.35 1.95 -2.18; Si 2.18 3.88 0.24; Si -2.24 -3.89 0.14; Si 2.25 -3.89 0.24; Si -3.43 -1.98 -2.14; Si -4.53 -0.05 0.23; Ru 1.25 -0.91 4.44; Ru 0.03 1.56 4.45; Ru -1.51 -0.73 4.45; Si 2.25 -1.32 -4.43; Mo 2.23 1.29 -4.44; Ru 4.20 1.95 2.22; Si -0.02 2.61 -4.43; Mo -0.02 -2.62 -4.43; Mo -2.29 1.29 -4.43; Si -2.28 -1.32 -4.44; Si 3.39 -3.28 -2.14; Mo 1.11 -4.57 -2.18; Si -1.16 4.57 -2.14; Mo -3.41 3.25 -2.17; Ru -0.49 -4.70 2.17; Si 4.45 2.71 0.01; Ru 0.32 4.62 2.44; Ru 3.78 -2.71 2.46; Ru -3.93 2.67 2.27; Mo -0.04 5.28 0.06; Mo 4.55 -2.67 0.06; Si -4.62 2.58 0.01; Mo -4.59 -2.67 0.07; Si 0.06 -5.34 0.01; Ru -4.30 -2.01 2.46; Ru 2.78 1.34 4.45; Ru -2.68 1.76 4.46; Ru -0.28 -3.20 4.45; Ru -3.18 -4.52 2.24; Ru 3.08 4.54 2.39; Si 3.34 4.56 -2.17; Ru 3.99 -1.10 4.43; Mo -3.41 -4.57 -2.17; Ru 1.60 3.81 4.50; Ru -1.16 4.03 4.45; Ru 2.40 -3.42 4.52; Ru -3.05 -3.02 4.44; Ru -4.24 -0.48 4.52; Si 4.48 -0.02 -4.42; Si 2.21 3.90 -4.43; Si 2.24 -3.94 -4.43; Si -2.31 3.90 -4.43; Si -2.29 -3.94 -4.42; Si -4.55 -0.02 -4.44; Si -1.16 -5.89 -2.17; Ru -0.07 -0.02 6.57; Mo -1.15 -0.67 -6.69; Si 1.11 0.65 -6.70; Si 4.50 2.61 -4.43; Mo 4.50 -2.63 -4.43; Mo -0.04 5.21 -4.43; Mo 5.62 3.25 -2.19; Si 0.00 -5.23 -4.42; Si -4.54 2.61 -4.43; Mo 4.47 5.20 0.01; Mo -4.54 -2.63 -4.43; Si -5.67 -3.28 -2.16; Si -4.52 -5.24 0.20; Ru -1.61 -2.34 6.46; Ru 1.45 2.21 6.54; Ru 2.67 -0.23 6.53; Si 1.09 -1.98 -6.69; Si -1.17 1.94 -6.70; Ru 1.11 -2.45 6.57; Ru -1.27 2.45 6.55; Ru -2.79 0.21 6.54; Ru 4.33 3.55 4.41; Ru -3.88 4.23 4.42; Ru -1.86 -5.47 4.41; Mo 3.36 -0.66 -6.68; Mo 1.09 3.25 -6.69; Si -1.14 -3.27 -6.69; Ru 5.70 4.33 2.36; Si -3.40 0.64 -6.70; Ru -5.91 -4.46 2.16; Si 3.35 1.94 -6.70; Si -3.41 -1.98 -6.69; Ru -5.77 -2.79 4.41; Ru 3.84 -2.70 6.47; Ru 4.20 2.01 6.55; Ru 0.26 4.71 6.56; Ru -3.99 2.66 6.56; Ru -0.46 -4.79 6.55; Ru -4.35 -2.09 6.55; Ru 3.08 6.14 4.43; Mo 4.47 5.21 -4.44; Mo 1.12 -4.59 -6.68; Si -1.16 4.56 -6.69; Si 3.39 -3.27 -6.69; Mo -3.42 3.25 -6.69; Si -4.52 -5.23 -4.42; Ru -4.58 -5.25 4.43; Si 5.58 5.85 -2.20; Ru 4.53 6.72 2.37; Si -5.65 -5.89 -2.14; Ru 3.04 4.53 6.45; Ru -4.65 -6.83 2.21; Ru -3.16 -4.58 6.52; Ru -1.54 -0.80 8.52; Si 3.36 4.56 -6.69; Mo -3.40 -4.58 -6.69; Ru 1.23 -0.85 8.75; Ru 0.07 1.65 8.81; Si -0.02 -0.01 -8.96; Si -1.16 -5.90 -6.69; Ru 2.76 1.39 8.65; Ru -0.26 -3.23 8.61; Ru -2.66 1.71 8.74; Mo -0.02 -2.62 -8.94; Si 2.25 -1.32 -8.94; Mo 2.22 1.31 -8.95; Mo 5.61 3.25 -6.69; Mo -2.28 1.28 -8.96; Si -5.65 -3.27 -6.69; Si -0.04 2.60 -8.98; Si -2.26 -1.31 -8.99; Ru 5.90 5.89 4.43; Ru 1.66 3.82 8.51; Ru 2.36 -3.42 8.58; Ru -3.01 -2.97 8.58; Ru 3.99 -1.18 8.62; Ru -4.19 -0.52 8.63; Ru 5.72 4.31 6.52; Ru -1.20 4.02 8.77; Ru -5.87 -4.36 6.55; Si 4.47 -0.03 -8.91; Si 2.20 3.90 -8.98; Si 2.25 -3.94 -8.96; Si -2.28 -3.93 -8.96; Si -4.55 -0.02 -8.96; Si -2.31 3.89 -8.98; Ru 4.27 3.63 8.60; Ru -3.94 4.31 8.53; Si 0.01 -5.23 -8.93; Mo 4.51 -2.63 -8.93; Mo -4.52 -2.62 -8.94; Mo -0.05 5.22 -8.95; Si 4.49 2.60 -8.97; Si -4.53 2.60 -8.95; Ru 4.58 6.73 6.55; Ru -1.90 -5.48 8.71; Si 5.59 5.85 -6.70; Ru -4.68 -6.84 6.53; Si -5.67 -5.90 -6.69; Ru -5.74 -2.77 8.66; Si 1.06 1.06 10.87; Mo -1.25 -0.14 10.90; Ru 3.14 6.15 8.61; Ru -4.60 -5.27 8.64; Si 1.01 -1.59 10.96; Si -1.32 2.43 10.78; Si -1.31 -2.74 10.74; Mo 4.48 5.19 -8.94; Si -4.53 -5.24 -8.95; Mo 3.23 -0.19 10.94; Si -3.52 -1.52 10.78; Si -3.59 1.08 10.85; Si 3.21 2.46 10.78; Si 3.29 -2.77 10.73; Mo 0.90 3.77 10.90; Mo 0.98 -4.09 10.96; Mo -3.56 3.68 10.90; Si -1.34 5.14 10.86; Ru 5.94 5.81 8.79; Mo -3.56 -4.09 10.92; Si 3.20 4.99 10.74; Si -1.22 -5.38 10.96; Mo 5.48 3.70 10.91; Si -5.70 -3.30 -11.03; Si -5.84 -5.41 10.77; Si 5.39 6.44 10.96"}, "run_times": ["relaxations with the learned potential PET-MAD, which propose the guest's sites, 3 runs (81 to 202 atoms): 72 to 697 s each on 16 vCPUs (AMD EPYC).", "r²SCAN relaxation, 3 runs (81 atoms): 65 to 152 s each on 8 vCPUs (AMD EPYC, Intel Xeon).", "r²SCAN single point, with a search for lower electronic states, in the DFT code, 4 runs (81 atoms): 231 to 473 s each on 8 vCPUs (AMD EPYC, Intel Xeon).", "PBEsol stresses of the perfect crystal, for its lattice, in the DFT code (3 atoms): 20 s on 16 vCPUs (AMD EPYC).", "PBEsol single point, with a search for lower electronic states, in the DFT code, 4 runs (81 atoms): 78 to 150 s each on 8 vCPUs (AMD EPYC, AMD EPYC 9755).", "RPBE stresses of the perfect crystal, for its lattice, in the DFT code (3 atoms): 19 s on 16 vCPUs (AMD EPYC).", "RPBE single point, with a search for lower electronic states, in the DFT code, 4 runs (81 atoms): 99 to 160 s each on 8 vCPUs (AMD EPYC, AMD EPYC 9755).", "r²SCAN relaxation, 12 runs (202 atoms): 230 to 498 s each on 16 vCPUs (AMD EPYC, Intel Xeon, Intel Xeon 6975P-C).", "r²SCAN single point, with a search for lower electronic states, in the DFT code, 2 runs (202 atoms): 53 to 83 s each on one H200.", "r²SCAN single point, with a search for lower electronic states, in the DFT code, 8 runs (202 atoms): 1,017 to 4,232 s each on 16 vCPUs (AMD EPYC, Intel Xeon).", "PBEsol single point, with a search for lower electronic states, in the DFT code, 5 runs (202 to 432 atoms): 24 to 39 s each on one H100.", "PBEsol single point, with a search for lower electronic states, in the DFT code, 2 runs (202 atoms): 26 to 37 s each on one H200.", "RPBE single point, with a search for lower electronic states, in the DFT code, 5 runs (202 to 432 atoms): 21 to 41 s each on one H100.", "RPBE single point, with a search for lower electronic states, in the DFT code, 2 runs (202 atoms): 26 to 37 s each on one H200.", "r²SCAN relaxation (202 atoms): 16 s on one H200.", "r²SCAN relaxation, 6 runs (202 to 432 atoms): 19 to 29 s each on one H100.", "r²SCAN single point, with a search for lower electronic states, in the DFT code, 4 runs (202 to 432 atoms): 55 to 91 s each on one H100.", "rev-vdW-DF2 stresses of the perfect crystal, for its lattice, in the DFT code (3 atoms): 36 s on 16 vCPUs (Intel Xeon).", "rev-vdW-DF2 single point, with a search for lower electronic states, in the DFT code, 2 runs (81 atoms): 112 to 127 s each on 8 vCPUs (AMD EPYC).", "rev-vdW-DF2 single point, with a search for lower electronic states, in the DFT code, 2 runs (432 atoms): 22 to 34 s each on one H100."]}